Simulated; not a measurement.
{"formula": "TeSe2", "space_group": "R-3m", "property": "self-trapping of a carrier as a small polaron", "of": {"carrier": "electron"}, "method": {"name": "r²SCAN+rVV10 supercell at one k-point, searched from several distortions in PBEsol, with the carrier's self-interaction avoided by taking its energy from an orbital of the distorted, neutral cell and its forces from a run with a twentieth of it", "program": "VASP 6.6.1, with our DFT code for the permittivities", "known_error": "In 34 cases in oxides and halides, of which only three were free holes, it agreed with measurement on whether a carrier traps itself."}, "notes": ["A starting distortion around a single atom was calculated for Te, and for no other element.", "The values leave out spin–orbit coupling.", "The remaining notes are on the crystal's structure and ground state.", "The ground state's two gaps alone don't show whether spin–orbit coupling has inverted the bands.", "With spin–orbit coupling a gap in r²SCAN+rVV10 is usually too narrow, unless the bands are inverted, so it needn't be nearer the real one than the gap without."], "caution": "The crystal's structure or ground state is in some doubt; see the notes after the results.", "structure": {"cell": {"a": 3.937, "c": 18.792}, "sites": [["Te", "3a", 0, 0, 0], ["Se", "6c", 0, 0, 0.2448]], "relaxed_in": "r²SCAN+rVV10", "starting_structure": "a calculated one from the Alexandria database"}, "values": {"trapping_energy_eV": 0.0}, "ground_state": {"method": "r²SCAN+rVV10", "program": "our DFT code", "energy_above_hull_meV_per_atom": 19, "magnetic_order": "none"}, "notes_on_the_results": {"notes": ["The supercell has 48 atoms, and its images lie 11.0 Å apart. In that cell, at one mean-value k-point, away from Γ, VASP relaxed two starting distortions with PBEsol, in which none bound the electron, and then the likeliest of them with r²SCAN+rVV10. In r²SCAN+rVV10, at that k-point, the undistorted cell's lowest empty orbital is 55% on Se and 45% on Te, counting only what lies within spheres about the atoms, which would miss much of it if it is s-like.", "No self-trapped electron was found. From the likeliest starting structure it spread too far to count as localised in both functionals, even when the forces that it exerts on the atoms were artificially increased. So the trapping energy is given as 0. A large polaron, wider than the cell, isn't ruled out.", "The remaining notes are on the crystal's structure and ground state.", "The crystal lies 19 meV per atom above another structure of this formula, one from the Materials Project in space group C2, whose strongest bonds, judged by their lengths, form chains.", "In r²SCAN+rVV10, a gap as narrow as this crystal's is often half the real one, or less."]}, "run_times": {"this_property": ["Our DFT code, r²SCAN single point, 2 runs (3 atoms): 6 s (108 k-points) and 6 s (500 k-points) on 4 vCPUs (AMD EPYC).", "Our DFT code, r²SCAN single point with band energies, 4 runs (3 atoms, 256 k-points): from 5 s (bands at 15 k-points) to 9 s (bands at 156 k-points) on 4 vCPUs (AMD EPYC), summing to 25 s.", "Our DFT code, r²SCAN DFPT permittivity and Born charges with their ground state (3 atoms, 108 k-points): 91 s on 4 vCPUs (AMD EPYC).", "Our DFT code, r²SCAN DFPT Γ-point phonons with their ground state (3 atoms, 108 k-points): 2.6 min on 4 vCPUs (AMD EPYC).", "pydefect, finite-size charge corrections: 5 s on 4 vCPUs (AMD EPYC)."]}}